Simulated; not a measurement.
{"material": "I4/mcm W₂B(101) on P6₃/mmc Zr₂InN(0001)", "family": "joints between two conductors", "design": {"substrate": "Zr2InN", "film": "W2B", "fit": 1}, "method": "One abrupt interface between two stoichiometric slabs in vacuum, at 0 K, with the film strained to the substrate. Indices are on the axes of each space group's standard setting. Each crystal was relaxed beforehand in r²SCAN+rVV10 in VASP. The learned potential PET-MAD ranked its faces and endings, and with D3 chose the arrangement, and but for magnetic metals and some other magnets set the film's thinning and inner displacements and each slab's far face, which DFT holds as they are. r²SCAN+rVV10 in our DFT code (PAW, 480 eV, dipole correction) relaxed up to 6 Å on each side of the interface, and the same atoms of each slab alone, for up to three pairs of endings. The values are those of the pair with the highest work of separation less the cost of its two cuts, which is the potential's less what the bare slabs gain in DFT.", "check_against_measurements": {"summary": "The works were compared with published values for 30 pairs. The 6 pairs of solid elements, whose values rest on estimated surface energies, were 0.27 J/m² off (root mean square), but the 24 of a metal on a carbide, nitride or boride, mostly measured as liquid drops and then raised by 28% (the median by which the solid metals' calculated surface energies exceed their liquids' measured surface tensions), were 1.3 J/m² too high on average, and their differences hardly beat predicting none (1.15 against 1.26 J/m²). The work functions of 41 faces, nearly all of elements, were 0.31 eV off, and 0.11 eV too low on average. Works between other compounds, and the distance, are unchecked. About a fifth of the library was added after this comparison: most of its magnets, ordered alloys and semimetals, every crystal of over 24 atoms, and those with Pr, Nd or a noble gas.", "properties": {"work of separation": {"bar": "missed, with an error in a change of 1.18 J/m², against a bar of 0.45 and 1.44 for predicting no change", "least_change_taken_as_resolved": "1.45 J/m²"}, "contact potential": {"bar": "missed, with an error in a change of 0.41 eV, against a bar of 0.30 and 0.82 for predicting no change", "least_change_taken_as_resolved": "0.45 eV"}}}, "warnings": ["Nothing tests how far the two crystals would react in time, or whether this interface could be grown. Other faces, endings or oxygen contents can give very different values."], "substrate": {"formula": "Zr2InN", "space_group": "P6_3/mmc", "lattice_lengths_A": [3.285, 3.285, 14.876], "face": "(0001)", "cells_in_the_ending": 1, "outer_planes_before_relaxing": "Zr, N at 1.3 Å, Zr at 2.5 Å", "on_the_relaxed_bare_face": "each element's outermost atom lies at a depth of 0.0 Å for Zr, 1.2 Å for N and 4.9 Å for In", "bare_work_function_eV": 4.58}, "film": {"formula": "W2B", "space_group": "I4/mcm", "lattice_lengths_A": [5.542, 5.542, 4.753], "face": "(101)", "cells_in_the_ending": 1, "outer_planes_before_relaxing": "WB, W at 0.6 Å, WB at 1.9 Å, W at 2.4 Å", "on_the_relaxed_bare_face": "each element's outermost atom lies at a depth of 0.0 Å for W and 0.2 Å for B", "note": "The lattice lengths are the unstrained crystal's, and the bare levels the strained film's.", "bare_work_function_eV": 4.36}, "fit": "3 cells of W₂B(101) on 7 of Zr₂InN(0001), with [010] along [1-100], in 65.4 Å² and 119 atoms; the film is strained by +5.0% and +2.7% in the plane and −2.3% along its normal", "values": {"work_of_separation_J_per_m2": 5.02, "shortest_distance_across_A": 2.53, "contact_potential_eV": -0.22}, "standard_errors": {}, "definitions": {"work_of_separation_J_per_m2": "The energy to part the interface into two relaxed slabs, with the film still strained.", "shortest_distance_across_A": "The shortest distance between an atom of the substrate and one of the film.", "contact_potential_eV": "The film's work function less the substrate's, on the bare faces that join."}, "search": ["the learned potential PET-MAD, with D3's dispersion, relaxed 32 placings of 2 pairs of endings, and has a work of separation of 5.09 J/m² for this one", "Zr₂InN ends, before relaxing and in one cell of its face, in Zr, N at 1.3 Å, Zr at 2.5 Å", "W₂B ends, before relaxing and in one cell of its face, in WB, W at 0.6 Å, WB at 1.9 Å, W at 2.4 Å"], "other_endings": [], "bonding": "shortest distance across 2.53 Å (B–Zr, the film's atom first); contacts within 1.17 times their covalent radii and 0.7 Å of both atoms' shortest: B–Zr 7.6 per nm² at 2.53–2.87 Å, W–Zr 22.9 per nm² at 2.73–3.48 Å", "structure": {"cell_A": [[0.0, 5.69, 0.0], [-11.499, -2.845, 0.0], [0.0, 0.0, 38.4]], "symbols": "In Zr N Zr In Zr N Zr In Zr N Zr In Zr N Zr In Zr N Zr In Zr N Zr In Zr N Zr In Zr N Zr In Zr N Zr In Zr N Zr In Zr N Zr In Zr N Zr In Zr N Zr In Zr N Zr W B W W B W W B W W B W W B W W B W W B W W B W W B W W B W W B W W B W W B W W B W W B W W B W W B W W B W W B W W B W W B W", "substrate_atoms": 56, "positions_from_the_learned_potential_A": [[-9.86, 1.89, 6.52], [-8.22, 0.95, 9.01], [-9.86, -0.0, 10.23], [-9.86, 1.9, 11.5], [-8.21, 0.95, 13.97], [-9.88, 1.86, 16.4], [-9.84, 0.03, 17.62], [-8.19, 0.89, 18.91], [-6.58, 1.89, 6.52], [-4.93, 0.95, 9.01], [-6.57, -0.0, 10.23], [-6.57, 1.9, 11.5], [-4.93, 0.95, 13.97], [-6.57, 1.9, 16.42], [-6.54, -0.03, 17.6], [-4.88, 0.99, 18.92], [-8.22, -0.96, 6.52], [-6.57, 3.79, 9.01], [-8.21, 2.84, 10.23], [-8.21, -0.95, 11.5], [-6.57, 3.79, 13.97], [-8.18, -0.96, 16.4], [-8.24, 2.82, 17.57], [-6.68, 3.69, 19.02], [-3.29, 1.89, 6.52], [-1.65, 0.95, 9.01], [-3.29, -0.0, 10.23], [-3.29, 1.9, 11.5], [-1.64, 0.95, 13.97], [-3.28, 1.91, 16.43], [-3.25, 0.01, 17.66], [-1.56, 0.92, 18.88], [-4.93, -0.96, 6.52], [-3.29, 3.79, 9.01], [-4.93, 2.84, 10.23], [-4.93, -0.95, 11.5], [-3.29, 3.79, 13.97], [-4.92, -0.95, 16.45], [-4.95, 2.85, 17.64], [-3.32, 3.81, 18.98], [-0.0, 1.89, 6.52], [-9.86, -1.9, 9.01], [-0.0, 5.69, 10.23], [-0.0, 1.9, 11.5], [-9.86, -1.9, 13.97], [-11.5, -0.92, 16.41], [-11.48, 2.79, 17.63], [-9.88, -1.89, 18.79], [-1.65, 4.73, 6.52], [-0.0, 3.79, 9.01], [-1.64, 2.84, 10.23], [-1.64, 4.74, 11.5], [-0.0, 3.79, 13.97], [-1.62, 4.72, 16.44], [-1.63, 2.86, 17.62], [-11.48, 0.84, 19.2], [-3.2, -0.31, 31.88], [-1.48, 1.39, 31.68], [-3.89, 2.39, 31.45], [-1.62, 3.36, 30.38], [-0.21, 1.41, 30.07], [-2.38, 0.44, 29.7], [-3.82, 2.43, 28.57], [-6.03, 1.42, 28.22], [-0.73, 2.39, 27.98], [-2.25, 0.47, 26.8], [-4.53, 1.44, 26.51], [-2.98, 3.32, 26.22], [-0.63, 2.42, 25.03], [-2.95, 1.42, 24.78], [-5.22, 2.41, 24.47], [-2.87, 3.33, 23.38], [-1.32, 1.41, 23.01], [-3.62, 0.52, 22.71], [-5.07, 2.48, 21.5], [-11.3, -1.4, 21.03], [-2.16, 2.39, 21.14], [-7.03, 2.53, 31.88], [-5.31, 4.24, 31.68], [-7.72, -0.46, 31.45], [-5.46, 0.51, 30.38], [-4.04, 4.26, 30.07], [-6.21, 3.29, 29.7], [-7.66, -0.41, 28.57], [-9.86, -1.42, 28.22], [-4.56, -0.46, 27.98], [-6.09, 3.31, 26.8], [-8.36, -1.4, 26.51], [-6.81, 0.47, 26.22], [-4.5, -0.43, 25.06], [-6.79, -1.41, 24.75], [-9.05, -0.48, 24.44], [-6.74, 0.51, 23.33], [-5.09, 4.26, 23.03], [-7.43, 3.34, 22.63], [-8.96, -0.41, 21.43], [-3.64, 4.32, 21.41], [-5.87, -0.42, 21.12], [-10.87, -0.31, 31.88], [-9.14, 1.39, 31.68], [-0.06, 5.23, 31.45], [-9.29, 3.36, 30.38], [-7.88, 1.41, 30.07], [-10.04, 0.44, 29.7], [-11.49, 2.43, 28.57], [-2.2, 4.27, 28.22], [-8.39, 2.39, 27.98], [-9.92, 0.47, 26.8], [-0.7, 4.29, 26.51], [-10.64, -2.37, 26.22], [-8.32, 2.41, 25.04], [-10.56, 1.43, 24.66], [-1.35, 5.25, 24.46], [-10.59, -2.36, 23.22], [-9.07, 1.4, 23.07], [-11.31, 0.45, 22.6], [-1.38, 5.23, 21.47], [-7.33, 1.46, 21.23], [-9.52, 2.35, 21.06]], "relaxed_positions_A": [[-9.86, 1.89, 6.52], [-8.22, 0.95, 9.01], [-9.86, -0.0, 10.23], [-9.86, 1.9, 11.5], [-8.21, 0.95, 13.97], [-9.87, 1.87, 16.41], [-9.85, 0.05, 17.65], [-8.19, 0.9, 18.94], [-6.58, 1.89, 6.52], [-4.93, 0.95, 9.01], [-6.57, -0.0, 10.23], [-6.57, 1.9, 11.5], [-4.93, 0.95, 13.97], [-6.56, 1.9, 16.44], [-6.55, -0.03, 17.63], [-4.87, 0.99, 18.94], [-8.22, -0.96, 6.52], [-6.57, 3.79, 9.01], [-8.21, 2.84, 10.23], [-8.21, -0.95, 11.5], [-6.57, 3.79, 13.97], [-8.19, -0.95, 16.41], [-8.24, 2.82, 17.6], [-6.66, 3.73, 19.0], [-3.29, 1.89, 6.52], [-1.65, 0.95, 9.01], [-3.29, -0.0, 10.23], [-3.29, 1.9, 11.5], [-1.64, 0.95, 13.97], [-3.28, 1.9, 16.45], [-3.24, 0.01, 17.71], [-1.55, 0.93, 18.9], [-4.93, -0.96, 6.52], [-3.29, 3.79, 9.01], [-4.93, 2.84, 10.23], [-4.93, -0.95, 11.5], [-3.29, 3.79, 13.97], [-4.91, -0.95, 16.47], [-4.94, 2.87, 17.68], [-3.33, 3.81, 19.03], [-0.0, 1.89, 6.52], [-9.86, -1.9, 9.01], [-0.0, 5.69, 10.23], [0.0, 1.9, 11.5], [-9.86, -1.9, 13.97], [-11.49, -0.92, 16.43], [-11.48, 2.79, 17.64], [-9.86, -1.92, 18.81], [-1.65, 4.73, 6.52], [-0.0, 3.79, 9.01], [-1.64, 2.84, 10.23], [-1.64, 4.74, 11.5], [0.0, 3.79, 13.97], [-1.63, 4.73, 16.47], [-1.62, 2.87, 17.65], [-11.45, 0.84, 19.19], [-3.25, -0.31, 31.91], [-1.53, 1.39, 31.7], [-3.94, 2.39, 31.48], [-1.67, 3.36, 30.4], [-0.26, 1.41, 30.1], [-2.42, 0.44, 29.73], [-3.87, 2.43, 28.6], [-6.08, 1.42, 28.24], [-0.78, 2.39, 28.01], [-2.3, 0.47, 26.82], [-4.58, 1.44, 26.53], [-3.03, 3.32, 26.25], [-0.66, 2.43, 25.07], [-2.94, 1.41, 24.79], [-5.25, 2.42, 24.48], [-2.9, 3.33, 23.43], [-1.4, 1.43, 23.1], [-3.63, 0.52, 22.71], [-5.13, 2.46, 21.55], [-11.27, -1.36, 21.02], [-2.13, 2.41, 21.19], [-7.08, 2.53, 31.91], [-5.36, 4.24, 31.7], [-7.77, -0.46, 31.48], [-5.51, 0.51, 30.4], [-4.09, 4.26, 30.1], [-6.26, 3.29, 29.73], [-7.7, -0.41, 28.6], [-9.91, -1.42, 28.24], [-4.61, -0.46, 28.01], [-6.14, 3.31, 26.82], [-8.41, -1.4, 26.53], [-6.86, 0.47, 26.25], [-4.55, -0.44, 25.07], [-6.85, -1.42, 24.79], [-9.08, -0.47, 24.47], [-6.77, 0.49, 23.37], [-5.04, 4.28, 23.0], [-7.47, 3.32, 22.68], [-8.97, -0.44, 21.46], [-3.7, 4.29, 21.49], [-5.92, -0.42, 21.16], [-10.92, -0.31, 31.91], [-9.19, 1.39, 31.7], [-0.11, 5.23, 31.48], [-9.34, 3.36, 30.4], [-7.93, 1.41, 30.1], [-10.09, 0.44, 29.73], [-11.54, 2.43, 28.6], [-2.25, 4.27, 28.24], [-8.44, 2.39, 28.01], [-9.97, 0.47, 26.82], [-0.75, 4.29, 26.53], [-10.69, -2.37, 26.25], [-8.38, 2.41, 25.07], [-10.57, 1.44, 24.68], [-1.36, 5.25, 24.49], [-10.63, -2.34, 23.25], [-9.11, 1.39, 23.11], [-11.33, 0.45, 22.65], [-1.38, 5.26, 21.53], [-7.36, 1.44, 21.26], [-9.56, 2.36, 21.12]], "largest_force_eV_per_A": 0.042}, "run_times": ["structure search with the learned potential PET-MAD and D3 (119 atoms): 172 s on 16 vCPUs (AMD EPYC).", "r²SCAN+rVV10 relaxation of a slab in our DFT code, 3 runs (56 to 119 atoms): 103 to 354 s each on 16 vCPUs (AMD EPYC, Intel Xeon).", "r²SCAN+rVV10 single point of a slab in our DFT code, 3 runs (56 to 119 atoms): 73 to 330 s each on 16 vCPUs (AMD EPYC, Intel Xeon)."]}